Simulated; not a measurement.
{"formula": "K2MoO4", "space_group": "C2/m", "property": "electric field gradients and quadrupole couplings", "method": {"name": "r²SCAN", "program": "dft", "known_error": "In our tests on 74 crystals, 83 quadrupole couplings of various elements lay typically 10% from the measured ones, and within 25% four times in five, though small ones can be far off."}, "notes": ["The gradients are for atoms at rest. Vzz is the tensor's principal value of largest size. A coupling is the size of eQVzz/h, for the isotope's tabulated quadrupole moment Q (Stone, IAEA, INDC(NDS)-0833, 2021). A site's number counts its element's sites in the structure's order.", "The remaining notes are on the crystal's structure and ground state.", "In a wide-gap oxide of Ti, V, Nb, Ta, Mo or W, the gap in r²SCAN is typically 0 to 15% below the measured edge of absorption, by our tests."], "caution": "Some of these results are doubtful; see the notes after them.", "values": {"sites": {"K1": {"Vzz_1e21_V_per_m2": -1.82, "asymmetry": 0.45, "Vzz_axis": "towards a neighbouring O", "isotope": "39K", "quadrupole_coupling_size_MHz": 2.65, "highest_NQR_line_MHz": 1.37}, "K2": {"Vzz_1e21_V_per_m2": -1.92, "asymmetry": 0.94, "Vzz_axis": "at 36° to its shortest bond (to O)", "isotope": "39K", "quadrupole_coupling_size_MHz": 2.8, "highest_NQR_line_MHz": 1.59}, "Mo": {"Vzz_1e21_V_per_m2": -3.01, "asymmetry": 0.48, "isotope": "95Mo", "quadrupole_coupling_size_MHz": 1.6, "highest_NQR_line_MHz": 0.462}, "O1": {"Vzz_1e21_V_per_m2": 1.28, "asymmetry": 0.34, "isotope": "17O", "quadrupole_coupling_size_MHz": 0.793, "highest_NQR_line_MHz": 0.233}, "O2": {"Vzz_1e21_V_per_m2": 1.33, "asymmetry": 0.57, "isotope": "17O", "quadrupole_coupling_size_MHz": 0.823, "highest_NQR_line_MHz": 0.234}, "O3": {"Vzz_1e21_V_per_m2": -1.39, "asymmetry": 0.99, "isotope": "17O", "quadrupole_coupling_size_MHz": 0.858, "highest_NQR_line_MHz": 0.228}}}, "structure": {"cell": {"a": 12.344, "b": 6.052, "c": 7.513, "beta": 115.57}, "sites": [["K", "4i", 0.01, 0, 0.2352], ["K", "4i", 0.3443, 0, 0.2521], ["Mo", "4i", 0.3246, 0, 0.7751], ["O", "4i", 0.1682, 0, 0.6188], ["O", "4i", 0.4122, 0, 0.6405], ["O", "8j", 0.1422, 0.2616, 0.0746]], "relaxed_in": "r²SCAN", "starting_structure": "a measured one from the Crystallography Open Database"}, "measured": ["The measured quadrupole coupling of its Mo atoms is 1.26 MHz, for ⁹⁵Mo, by magic-angle-spinning NMR, on a powder (Sen et al., The Journal of Physical Chemistry C, 2025).", "The measured asymmetry of the field gradient of its Mo atoms is 0.65, by magic-angle-spinning NMR, on a powder (Sen et al., The Journal of Physical Chemistry C, 2025)."], "ground_state": {"method": "r²SCAN", "program": "dft", "energy_above_hull_meV_per_atom": 0, "magnetic_order": "none"}, "notes_on_the_results": {"notes": ["Where the asymmetry is near 1, Vzz's sign and axis say little."]}, "run_times": {"this_property": ["r²SCAN single point with electric field gradients (14 atoms, 180 k-points): 6 s on 16 vCPUs (AMD EPYC)."]}}